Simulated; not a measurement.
{"formula": "Ti3NbSn2C2", "space_group": "P3m1", "property": "Mössbauer parameters", "of": {"nucleus": "119Sn"}, "method": {"name": "r²SCAN", "program": "dft", "known_error": "In our tests its isomer shifts missed 27 measured ones by 0.12 mm/s on average, and its splittings were typically a quarter off, and too large for tin(II)."}, "notes": ["The parameters are for atoms at rest. Velocities are for the γ ray of 23.87 keV. The splitting has the sign of eQVzz, for the excited level's tabulated quadrupole moment Q of −132 mb (Stone, IAEA, INDC(NDS)-0833, 2021). A site's number counts its element's sites in the structure's order.", "The isomer shift is against CaSnO₃ or SnO₂, from the density at the nucleus by a straight line that is fitted to the measured shifts of 27 sites. How well it ranks similar crystals hasn't been tested.", "Spin–orbit coupling is left out, which can move the gradients at and beside Sn. In our tests it moved some heavy elements' by next to nothing, and Bi's in Bi₂Se₃ by over half."], "structure": {"cell": {"a": 3.17, "c": 13.848}, "sites": [["Ti", "1a", 0, 0, 0], ["Ti", "1a", 0, 0, 0.3343], ["Ti", "1b", "1/3", "2/3", 0.4944], ["Nb", "1b", "1/3", "2/3", 0.8313], ["Sn", "1a", 0, 0, 0.6613], ["Sn", "1b", "1/3", "2/3", 0.167], ["C", "1c", "2/3", "1/3", 0.4142], ["C", "1c", "2/3", "1/3", 0.9215]], "relaxed_in": "r²SCAN", "starting_structure": "a calculated one from the Open Quantum Materials Database"}, "values": {"sites": {"Sn1": {"isomer_shift_mm_per_s": 1.99, "quadrupole_splitting_mm_per_s": 2.34, "Vzz_1e21_V_per_m2": -28.2, "asymmetry": 0, "Vzz_axis": "along c"}, "Sn2": {"isomer_shift_mm_per_s": 2.03, "quadrupole_splitting_mm_per_s": 2.42, "Vzz_1e21_V_per_m2": -29.1, "asymmetry": 0, "Vzz_axis": "along c"}}, "mean_isomer_shift_mm_per_s": 2.01}, "ground_state": {"method": "r²SCAN", "program": "dft", "energy_above_hull_meV_per_atom": 0, "magnetic_order": "none"}, "notes_on_the_results": {"notes": ["By Löwdin's projections, Sn1's valence shell holds 1.40 s and 2.85 p electrons, of which the p orbital along the axis of Vzz holds 1.21 electrons, and the two across it 0.82 each on average; Sn2's valence shell holds 1.45 s and 2.93 p electrons, of which the p orbital along the axis of Vzz holds 1.25 electrons, and the two across it 0.84 each on average. These counts move charge from anions to cations, so they compare only between sites with like neighbours, and to about 0.03 electron. In our tests such counts followed large changes of a gradient, but not always those of about 10%. In a few test crystals an s electron was worth about +3.6 mm/s of shift, and a p electron −0.4."]}, "run_times": {"this_property": ["r²SCAN single point with electric field gradients, 2 runs (8 atoms): 15 s (2,000 k-points) and 33 s (3,528 k-points) on 16 vCPUs (AMD EPYC).", "r²SCAN single point (8 atoms, 972 k-points): 38 s on 4 vCPUs (AMD EPYC).", "Together these used 15 vCPU-minutes."]}}